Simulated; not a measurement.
{"formula": "Ca6Sb2AsP", "space_group": "P2_1/c", "property": "point defect", "of": {"defect": "C on Sb's site"}, "method": {"name": "HSE06 supercell at one k-point, with the atoms held where r²SCAN+rVV10 left them after a search in PBEsol, and corrected for its size", "program": "VASP 6.6.1, with our DFT code for the band gap and the permittivities, and pydefect 0.10.1 for the correction"}, "notes": ["Charges from +3 to −1 were calculated, in a supercell of 60 atoms whose images lie 10.8 Å apart. There, at one mean-value k-point, away from Γ, VASP relaxed 20 defect structures with PBEsol, and then, with r²SCAN+rVV10, the best at each charge that the defect held. A relaxation stops, often at its first step in the second functional, once it is predicted to gain under 4 meV more in the first or 8 meV in the second, and that gain is counted. One that runs out of steps may have up to 50 meV left. The size correction (after Kumagai and Oba) uses a static permittivity of 16 to 28 by axis.", "The remaining notes are on the crystal's structure and ground state.", "The gap in r²SCAN+rVV10 is typically 20 to 30% too narrow, by our tests."], "caution": "Some of these results are doubtful; see the notes after them.", "structure": {"cell": {"a": 7.446, "b": 7.862, "c": 12.933, "beta": 125.13}, "sites": [["Ca", "4e", 0.1357, 0.1926, 0.4413], ["Ca", "4e", 0.251, 0.6976, 0.4402], ["Ca", "4e", 0.3712, 0.0525, 0.2526], ["Sb", "4e", 0.2296, 0.0696, 0.7498], ["As", "2a", 0, 0, 0], ["P", "2d", 0.5, 0, 0.5]], "relaxed_in": "r²SCAN+rVV10", "starting_structure": "a calculated one from the Alexandria database"}, "values": {"host_band_gap_eV": 1.69, "stable_charges": null, "transition_levels": [{"charges": "+3/+2", "above_valence_band_eV": 0.19, "below_conduction_band_eV": 1.51}, {"charges": "+2/0", "above_valence_band_eV": null, "below_conduction_band_eV": null}, {"charges": "0/-1", "above_valence_band_eV": 1.01, "below_conduction_band_eV": 0.68}]}, "ground_state": {"method": "r²SCAN+rVV10", "program": "our DFT code", "energy_above_hull_meV_per_atom": 13, "magnetic_order": "none"}, "notes_on_the_results": {"notes": ["VASP then ran HSE06 on five of the defect's structures and on the perfect cell, with the atoms held. Those are the states that were stable in r²SCAN or might become so, and the hybrid hasn't tested any other charge. The valence-band top is the perfect cell's highest level, moved by r²SCAN's step from its k-point to the true top, and the gap of 1.7 eV is HSE06's by our DFT code. These values leave out spin–orbit coupling, which narrows the ground state's gap by 0.07 eV.", "At a charge of +1 it was run only without spin, between two states that have spin. So a lower state there may have been missed, and the level that skips it isn't settled.", "As the Fermi level rises through the gap, the defect's charge seems to go from +3 to +2, then 0, then −1. (+3/+2) lies 0.19 eV above the valence-band top and 1.51 eV below the conduction-band bottom. (+2/0) isn't settled, and came out 0.66 eV above the valence-band top and 1.04 eV below the conduction-band bottom. It takes more than one electron at once, but there the charge +1 lies 0.05 eV higher, so near that a negative U isn't shown. (0/−1) lies 1.01 eV above the valence-band top and 0.68 eV below the conduction-band bottom.", "Counting from the valence-band top, the study from r²SCAN+rVV10's energies, in the same gap, has (+3/+2) at 0.14 eV; (+2/0) at 0.53 eV; (0/−1) at 0.93 eV.", "At a charge of −1, it has 6 Ca at 2.56 to 2.78 Å, where Sb had 8 Ca at 3.14 to 3.77 Å (of which 2 Ca are now 4.52 to 4.65 Å away), and lies 0.7 Å off the site, and 3 Ca atoms have moved 0.6 to 0.8 Å towards the defect's site. At a charge of 0, with one unpaired electron and 78% of the atoms' spin on one C, it has 5 Ca at 2.36 to 3.92 Å, where Sb had 8 Ca at 3.14 to 3.77 Å (of which 3 Ca are now 4.06 to 4.42 Å away), and lies 0.6 Å off the site, and one Ca atom has moved 0.9 Å towards the defect's site. At a charge of +2, with one unpaired electron and 66% of the atoms' spin on one C, it has 1 As at 1.98 Å and 3 Ca at 2.45 to 2.51 Å, where Sb had 8 Ca at 3.14 to 3.77 Å (of which 5 Ca are now 4.31 to 6.79 Å away), and lies 2.9 Å off the site, and one Ca atom has moved 0.9 Å off its site. At a charge of +3, with two unpaired electrons and 60% of the atoms' spin on one C, it has 1 As at 1.90 Å and 4 Ca at 2.54 to 2.96 Å, where Sb had 8 Ca at 3.14 to 3.77 Å (of which 4 Ca are now 4.89 to 6.28 Å away), and lies 2.6 Å off the site, and 3 Ca atoms have moved 0.7 to 0.9 Å off their sites.", "At a charge of +3 and +1 at least one starting structure didn't settle, or rearranged the whole cell, and is left out. That near the valence-band top, and at so high a charge, (+3/+2) may not lie in the gap at all, given the error of the correction for the cell's size.", "Each charge's spin was chosen at a k-point that splits degenerate levels, and in PBEsol unless another came close there, so a higher one may be the true one. At a charge of +2 and +3 it has moved so far that it is really an interstitial beside a vacancy. Only the nearest neighbours are listed, so longer bonds may be left out."], "on_the_method": {"known_error": "Only two deep acceptors' levels were checked, which were 0.06 and 0.13 eV deeper than measured."}}, "run_times": {"this_property": ["Our DFT code, r²SCAN single point (20 atoms, 18 k-points): 20 s on 4 vCPUs (AMD EPYC).", "Our DFT code, r²SCAN single point (20 atoms, 72 k-points): 15 s on 16 vCPUs (AMD EPYC).", "Our DFT code, r²SCAN single point with band energies (20 atoms, 18 k-points, bands at 53 k-points): 15 s on 16 vCPUs (AMD EPYC).", "Our DFT code, r²SCAN single point with band energies (20 atoms, 18 k-points, bands at 5 k-points): 20 s on 4 vCPUs (AMD EPYC).", "Our DFT code, HSE06 single point (20 atoms, 24 k-points): 3.8 min on 32 vCPUs (AMD EPYC).", "Our DFT code, r²SCAN single point with band energies (20 atoms, 36 k-points, bands at 4 k-points): 11 s on 16 vCPUs (AMD EPYC).", "Our DFT code, r²SCAN DFPT Γ-point phonons, permittivity and Born charges with their ground state (20 atoms, 36 k-points, further k-points of its own for the field's response): 3.1 min on 16 vCPUs (Intel Xeon).", "pydefect, finite-size charge corrections, 25 runs: 2 to 4 s each on 4 vCPUs (AMD EPYC), summing to 60 s.", "Its runs, timed or not, include those on the perfect crystal, and the semilocal search for the defect's structures."]}}